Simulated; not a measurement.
{"formula": "Zr2Fe2Ni5", "space_group": "C2/m", "property": "Bader charges", "method": {"name": "r²SCAN, with Bader's analysis of the density", "program": "our DFT code", "known_error": "In our tests on over 100 crystals, our DFT code's and VASP's mean charges of an element differed by 0.01 e in the median, and by about 0.3 e at most, in perchlorates, where our DFT code's match a calculation with all the electrons."}, "notes": ["A Bader charge is not an oxidation state: in a salt it's usually smaller, and in an alloy it also counts how the atoms share the space.", "Our own script averages the atoms' charges, and gives any maximum of the density on a bond between two like atoms of a non-metal or metalloid to those atoms.", "Electrons between the atoms, as in an electride, count as an atom's unless the density has a maximum there.", "The remaining notes are on the crystal's structure and ground state.", "r²SCAN puts the magnetic metals Cr, Fe and Co too low in energy beside many of their compounds, so one that has been made can seem unstable, most of all where that element is among its competing phases.", "r²SCAN can give a metal moments that are too large, or that the real one lacks, and can choose the wrong order."], "structure": {"cell": {"a": 4.642, "b": 8.381, "c": 6.357, "beta": 107.63}, "sites": [["Zr", "4i", 0.3782, 0, 0.722], ["Fe", "4e", 0.25, 0.25, 0], ["Ni", "2a", 0, 0, 0], ["Ni", "8j", 0.1421, 0.1662, 0.3432]], "relaxed_in": "r²SCAN", "starting_structure": "a calculated one, made by putting other elements into a structure from the Materials Project or the Crystallography Open Database and relaxing it with the learned potential PET-OMat"}, "values": {"mean_charges_e": {"Zr": 1.6, "Fe": -0.1, "Ni": -0.6}, "mean_basin_volumes_Å3": {"Zr": 13.2, "Fe": 12.1, "Ni": 13.5}}, "ground_state": {"method": "r²SCAN", "program": "our DFT code", "energy_above_hull_meV_per_atom": 36, "magnetic_order": "ferromagnetic"}, "run_times": {"this_property": ["Our DFT code, r²SCAN single point with Bader charges (9 atoms, 768 k-points, spin-polarised): 62 s on 16 vCPUs (Intel Xeon)."]}}